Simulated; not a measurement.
{"formula": "Cu2ZnGeSe4", "space_group": "I-42m", "property": "relaxed structure and ground state", "method": {"name": "PBEsol", "program": "VASP 6.6.1", "in_general": "The crystal is relaxed with density functional theory in VASP, a plane-wave PAW code, using PBEsol, a GGA functional, with spin. DFT starts from a learned potential's guess (PET-MAD or PET-OMat) where that lies near the starting structure, and from the starting structure too where the guess goes far. A few collinear magnetic orders are tried wherever a moment survives, and the relaxation keeps the starting symmetry unless such an order lowers it. All this is at 0 K, for perfectly ordered crystals, without zero-point energy, spin–orbit coupling, a Hubbard U or long-range dispersion forces. VASP gives the energies, forces and stresses, and our own optimiser moves the atoms and the cell, with the stress corrected for the finite cutoff."}, "values": {"volume_Å3_per_atom": 21.43, "density_g_per_cm3": 5.63, "formation_energy_eV_per_atom": -0.335, "band_gap_eV": 0.0, "magnetic_order": "none"}, "structure": {"cell": {"a": 5.558, "c": 11.098}, "sites": [["Cu", "4d", 0, 0.5, 0.25], ["Zn", "2a", 0, 0, 0], ["Ge", "2b", 0, 0, 0.5], ["Se", "8i", 0.2467, 0.2467, 0.3693]], "relaxed_in": "PBEsol", "starting_structure": "a calculated one from the Materials Project", "before_relaxation": {"space_group": "I-42m", "cell": {"a": 5.653, "c": 11.291}, "sites": [["Cu", "4d", 0, 0.5, 0.25], ["Zn", "2a", 0, 0, 0], ["Ge", "2b", 0, 0, 0.5], ["Se", "8i", 0.2456, 0.2456, 0.3699]]}}, "notes_on_the_results": {"notes": ["Relaxed Cu₂ZnGeSe₄: space group I-42m, 8 atoms in the primitive cell, 21.43 Å³ per atom, 5.63 g/cm³", "Neighbours: Cu has 4 Se at 2.37 Å [CuSe₄ tetrahedron]. Zn has 4 Se at 2.46 Å [ZnSe₄ tetrahedron]. Ge has 4 Se at 2.42 Å [GeSe₄ tetrahedron]. Se has 2 Cu at 2.37 Å, 1 Ge at 2.42 Å and 1 Zn at 2.46 Å. The shortest Cu–Zn distance is 3.93 Å, Cu–Ge 3.93 Å, Cu–Cu 3.93 Å and Zn–Ge 3.93 Å.", "Formation energy: −0.335 eV per atom, from fcc Cu (space group Fm-3m), hcp Zn (space group P6_3/mmc), Ge (space group Fd-3m) and trigonal Se (space group P3_121).", "Magnetism: no moments. No lower state came from starting with parallel spins.", "Band gap (PBEsol): none, or under 0.05 eV, as the valence and conduction bands touch or nearly do. The density of states at the Fermi level, averaged over about 0.1 eV, is under 0.02 per eV per atom."]}, "run_times": {"this_calculation": ["VASP, PBEsol single point, 4 runs (8 atoms): from 25 s (147 k-points, light settings) to 32 s (245 k-points) on 16 vCPUs (AMD EPYC), summing to 1.9 min.", "The learned potential PET-OMat, finite-difference Hessian to precondition DFT's relaxation (8 atoms): 14 s on 4 vCPUs (AMD EPYC).", "VASP, PBEsol relaxation (8 atoms, 147 k-points, 3 steps): 66 s on 16 vCPUs (AMD EPYC).", "VASP, PBEsol single point with band energies (8 atoms, 245 k-points, bands at 283 k-points): 2.0 min on 16 vCPUs (AMD EPYC).", "Together these used 81 vCPU-minutes."]}}